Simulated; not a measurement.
{"formula": "Tl2AuAsBr6", "space_group": "P1", "property": "spin–orbit splittings at the band edges", "method": {"name": "r²SCAN with spin–orbit coupling", "program": "dft", "known_error": "In our tests on 11 semiconductors with no atom heavier than tellurium, r²SCAN's split-off energies were typically 5% under the measured ones (in Carrier and Wei, arXiv:cond-mat/0403409), while its gaps are usually too narrow, and its spin splittings have had only one test against measurement (Sakano et al., arXiv:1205.3005)."}, "notes": ["The bands, and so the gap, were made self-consistent with spin–orbit coupling, with no atom moved.", "Coordinates of k are in the reciprocal axes of the conventional cell.", "The remaining notes are on the crystal's structure and ground state.", "In our tests on compounds of Rh, Ir, Pd, Pt or Au with oxygen or a halogen, the gap in r²SCAN+rVV10 was typically 30 to 50% narrower than HSE06's, which may itself be too wide.", "With spin–orbit coupling a gap in r²SCAN+rVV10 is usually too narrow, so it needn't be nearer the real one than the gap without."], "caution": "The crystal's structure or ground state is in some doubt; see the notes after the results.", "values": {"r²SCAN_gap_without_the_coupling_eV": 2.05, "r²SCAN_gap_with_the_coupling_eV": 1.89, "valence_top_at": "near k = (−0.4, 0.35, 0.42)", "conduction_bottom_at": "near k = (0.48, 0.51, −0.5)", "valence_spin_splitting_meV": 43, "conduction_spin_splitting_meV": 7, "conduction_spin_splitting_coefficient_α_eV_Å": 0.24}, "structure": {"cell": {"a": 7.538, "b": 7.316, "c": 7.655, "alpha": 114.01, "beta": 119.98, "gamma": 95.56}, "sites": [["Tl", "1a", 0, 0, 0], ["Tl", "1a", 0.4664, 0.4278, 0.8792], ["Au", "1a", 0.9708, 0.7006, 0.1935], ["As", "1a", 0.7135, 0.2216, 0.4083], ["Br", "1a", 0.0362, 0.4681, 0.9178], ["Br", "1a", 0.4605, 0.0323, 0.4746], ["Br", "1a", 0.4803, -0.0345, 0.9721], ["Br", "1a", 0.5462, 0.4933, 0.4049], ["Br", "1a", 0.9554, 0.949, 0.5068], ["Br", "1a", 1.044, 0.4104, 0.4132]], "relaxed_in": "r²SCAN+rVV10", "starting_structure": "a calculated one from the Alexandria database"}, "ground_state": {"method": "r²SCAN+rVV10", "program": "dft", "energy_above_hull_meV_per_atom": 34, "magnetic_order": "none"}, "notes_on_the_results": {"notes": ["Without the coupling, neither edge is a threefold level that lies clear of the other bands, so no split-off energy is given.", "Spins at the valence edge: the band's two branches lie 43 meV apart. The edge lies 0.181 Å⁻¹ from the zone-boundary point k = (0.5, 0.5, −0.5), where time reversal makes them meet, and 23 meV higher than the band there. Near that point they part by 2αk, with α of 0.25 eV Å roughly along [3 3 1], 0.12 roughly along [1 −2 −1], and 0.06 at right angles to both. But the edge lies in a direction in which they part far less, so it has been moved by something else, and no linear coefficient describes it.", "Spins at the conduction edge: the band's two branches lie 6.6 meV apart. The edge lies 0.015 Å⁻¹ from the zone-boundary point k = (0.5, 0.5, −0.5), where time reversal makes them meet, and 1.5 meV lower than the band there. Near that point they part by 2αk, with a linear coefficient α of 0.24 eV Å along [2 −1 0], 0.16 roughly along [2 3 1], and 0.12 at right angles to both. The spins mix Rashba's pattern with a radial one. Their component along any one axis makes up at most 58% of their squared length, with each direction of k weighted by its splitting squared. Rashba's pattern makes up 43% of the spins' squared length, with the same weights.", "The remaining notes are on the crystal's structure and ground state.", "The crystal's relaxation moved far from the starting structure.", "The crystal's strongest bonds, judged by their lengths, formed layers before its relaxation, and now form a three-dimensional network."]}, "run_times": {"this_property": ["r²SCAN single point (10 atoms, 36 k-points): 13 s on 4 vCPUs (Intel Xeon).", "r²SCAN single point (10 atoms, 5×5×5 k-mesh): 14 s on 16 vCPUs (Intel Xeon).", "r²SCAN single point with band energies (10 atoms, 36 k-points, bands at 156 k-points): 14 s on 16 vCPUs (Intel Xeon).", "r²SCAN single point with band energies, 3 runs (10 atoms, 36 k-points): from 15 s (bands at 15 k-points) to 26 s (bands at 24 k-points) on 4 vCPUs (Intel Xeon), summing to 58 s.", "r²SCAN+SOC single point with band energies (10 atoms, 36 k-points, with a search for the band edges over many further k-points): 27 s on 16 vCPUs (AMD EPYC).", "Together these used 19 vCPU-minutes."]}}